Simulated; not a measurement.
{"formula": "LiMnP3O9", "space_group": "P2_12_12_1", "property": "infrared spectrum", "method": {"name": "r²SCAN+U (U = 1.7 eV on Mn), from the harmonic vibrations at Γ and the Born charges, with those charges from Berry phases, and with the electronic permittivity in HSE06", "program": "dft", "known_error": "In our tests of r²SCAN on 200 measured infrared and Raman lines of 41 crystals, half of the frequencies were within 1.6% and nine in ten within 7%, soft ones worst, but no intensity was compared with a measurement; none of those tests was on a magnet."}, "notes": ["In our tests HSE06's electronic permittivity was 5% below the measured one in MnO, and 7 to 25% below PBEsol+U's in four oxides.", "By symmetry, the optical modes are 42A, seen in Raman spectra alone; and 41B1 + 41B2 + 41B3, seen in both Raman and infrared spectra.", "Only a few kinds of bond are examined in naming a mode's motion, so it may also stretch others.", "The lines are at their harmonic, transverse frequencies. Stability away from Γ wasn't calculated. Intensities are areas, averaged over directions and for a mole of the formula as it's written. A relative one has the largest as 100, and is null where symmetry forbids the line. Brackets give the direction of the field that is absorbed. Only the main shares of the kinetic energy are given.", "The remaining notes are on the crystal's structure and ground state.", "In our tests on oxides of divalent Mn or Ni, the gap in r²SCAN with a U was mostly too narrow, by up to 1.8 eV.", "r²SCAN+U can choose the wrong magnetic order, or give one to a crystal that really has none."], "caution": "The crystal's structure or ground state is in some doubt; see the notes after the results.", "values": {"infrared_active_lines": 123, "strongest_line_cm-1": 960, "its_intensity_km_per_mol": 1185, "total_intensity_km_per_mol": 9892, "highest_polar_longitudinal_frequency_cm-1": 1309, "lines": [{"frequency_cm-1": 68, "symmetry": "A", "relative_intensity": null, "raman_active": true, "kinetic_energy": "O 41%, Mn 24%, P 23%"}, {"frequency_cm-1": 81, "symmetry": "B2 (∥ b)", "relative_intensity": 0, "raman_active": true, "kinetic_energy": "O 59%, P 27%"}, {"frequency_cm-1": 93, "symmetry": "B2 (∥ b)", "relative_intensity": 2, "raman_active": true, "kinetic_energy": "O 54%, P 21%, Mn 16%"}, {"frequency_cm-1": 94, "symmetry": "B1 (∥ c)", "relative_intensity": 0, "raman_active": true, "kinetic_energy": "O 52%, P 36%"}, {"frequency_cm-1": 95, "symmetry": "A", "relative_intensity": null, "raman_active": true, "kinetic_energy": "O 42%, Mn 33%, P 21%"}, {"frequency_cm-1": 99, "symmetry": "B3 (∥ a)", "relative_intensity": 0, "raman_active": true, "kinetic_energy": "O 43%, Mn 30%, P 24%"}, {"frequency_cm-1": 106, "symmetry": "B1 (∥ c)", "relative_intensity": 0, "raman_active": true, "kinetic_energy": "O 57%, P 26%"}, {"frequency_cm-1": 114, "symmetry": "A", "relative_intensity": null, "raman_active": true, "kinetic_energy": "O 63%, P 22%"}, {"frequency_cm-1": 116, "symmetry": "B3 (∥ a)", "relative_intensity": 0, "raman_active": true, "kinetic_energy": "O 59%, P 23%, Mn 17%"}, {"frequency_cm-1": 117, "symmetry": "B1 (∥ c)", "relative_intensity": 0, "raman_active": true, "kinetic_energy": "O 55%, Mn 18%, P 16%"}, {"frequency_cm-1": 121, "symmetry": "A", "relative_intensity": null, "raman_active": true, "kinetic_energy": "O 42%, Mn 31%, P 21%"}, {"frequency_cm-1": 122, "symmetry": "B2 (∥ b)", "relative_intensity": 0, "raman_active": true, "kinetic_energy": "O 65%, P 27%"}, {"frequency_cm-1": 125, "symmetry": "B3 (∥ a)", "relative_intensity": 0, "raman_active": true, "kinetic_energy": "O 68%, P 27%"}, {"frequency_cm-1": 127, "symmetry": "A", "relative_intensity": null, "raman_active": true, "kinetic_energy": "O 64%, P 31%"}, {"frequency_cm-1": 127, "symmetry": "B1 (∥ c)", "relative_intensity": 0, "raman_active": true, "kinetic_energy": "O 69%, P 21%"}, {"frequency_cm-1": 128, "symmetry": "B3 (∥ a)", "relative_intensity": 0, "raman_active": true, "kinetic_energy": "O 43%, P 28%, Mn 26%"}, {"frequency_cm-1": 139, "symmetry": "B2 (∥ b)", "relative_intensity": 0, "raman_active": true, "kinetic_energy": "O 47%, Mn 41%"}, {"frequency_cm-1": 142, "symmetry": "B3 (∥ a)", "relative_intensity": 1, "raman_active": true, "kinetic_energy": "O 52%, Mn 23%"}, {"frequency_cm-1": 145, "symmetry": "A", "relative_intensity": null, "raman_active": true, "kinetic_energy": "O 59%, P 16%"}, {"frequency_cm-1": 157, "symmetry": "B1 (∥ c)", "relative_intensity": 0, "raman_active": true, "kinetic_energy": "O 45%, Mn 38%, P 15%"}, {"frequency_cm-1": 164, "symmetry": "A", "relative_intensity": null, "raman_active": true, "kinetic_energy": "O 48%, Mn 32%"}, {"frequency_cm-1": 166, "symmetry": "B3 (∥ a)", "relative_intensity": 0, "raman_active": true, "kinetic_energy": "O 83%"}, {"frequency_cm-1": 166, "symmetry": "B2 (∥ b)", "relative_intensity": 15, "raman_active": true, "kinetic_energy": "O 40%, Li 26%, Mn 23%"}, {"frequency_cm-1": 172, "symmetry": "B2 (∥ b)", "relative_intensity": 0, "raman_active": true, "kinetic_energy": "O 66%, P 24%"}, {"frequency_cm-1": 173, "symmetry": "B1 (∥ c)", "relative_intensity": 0, "raman_active": true, "kinetic_energy": "O 58%, Mn 21%"}, {"frequency_cm-1": 175, "symmetry": "B1 (∥ c)", "relative_intensity": 4, "raman_active": true, "kinetic_energy": "O 60%, Mn 24%"}, {"frequency_cm-1": 182, "symmetry": "A", "relative_intensity": null, "raman_active": true, "kinetic_energy": "Mn 37%, O 37%, Li 15%"}, {"frequency_cm-1": 185, "symmetry": "B2 (∥ b)", "relative_intensity": 3, "raman_active": true, "kinetic_energy": "Mn 53%, O 32%"}, {"frequency_cm-1": 186, "symmetry": "B3 (∥ a)", "relative_intensity": 0, "raman_active": true, "kinetic_energy": "O 51%, Mn 23%, Li 22%"}, {"frequency_cm-1": 189, "symmetry": "B1 (∥ c)", "relative_intensity": 0, "raman_active": true, "kinetic_energy": "O 57%, Mn 27%"}, {"frequency_cm-1": 192, "symmetry": "B2 (∥ b)", "relative_intensity": 6, "raman_active": true, "kinetic_energy": "O 72%, Li 17%"}, {"frequency_cm-1": 192, "symmetry": "B3 (∥ a)", "relative_intensity": 0, "raman_active": true, "kinetic_energy": "O 63%"}, {"frequency_cm-1": 193, "symmetry": "A", "relative_intensity": null, "raman_active": true, "kinetic_energy": "O 74%"}, {"frequency_cm-1": 197, "symmetry": "B1 (∥ c)", "relative_intensity": 1, "raman_active": true, "kinetic_energy": "O 45%, Mn 35%"}, {"frequency_cm-1": 210, "symmetry": "B3 (∥ a)", "relative_intensity": 4, "raman_active": true, "kinetic_energy": "O 50%, Mn 40%"}, {"frequency_cm-1": 213, "symmetry": "B2 (∥ b)", "relative_intensity": 0, "raman_active": true, "kinetic_energy": "Mn 56%, O 33%"}, {"frequency_cm-1": 213, "symmetry": "A", "relative_intensity": null, "raman_active": true, "kinetic_energy": "O 54%, Mn 21%, Li 15%"}, {"frequency_cm-1": 224, "symmetry": "B3 (∥ a)", "relative_intensity": 2, "raman_active": true, "kinetic_energy": "Mn 40%, O 36%"}, {"frequency_cm-1": 226, "symmetry": "A", "relative_intensity": null, "raman_active": true, "kinetic_energy": "O 65%, P 18%, Mn 15%"}, {"frequency_cm-1": 227, "symmetry": "B1 (∥ c)", "relative_intensity": 3, "raman_active": true, "kinetic_energy": "O 65%, Li 16%"}, {"frequency_cm-1": 232, "symmetry": "B2 (∥ b)", "relative_intensity": 0, "raman_active": true, "kinetic_energy": "O 75%, P 15%"}, {"frequency_cm-1": 236, "symmetry": "B3 (∥ a)", "relative_intensity": 0, "raman_active": true, "kinetic_energy": "O 65%, P 18%"}, {"frequency_cm-1": 238, "symmetry": "B1 (∥ c)", "relative_intensity": 9, "raman_active": true, "kinetic_energy": "O 41%, Mn 25%, Li 23%"}, {"frequency_cm-1": 249, "symmetry": "A", "relative_intensity": null, "raman_active": true, "kinetic_energy": "O 41%, Li 28%, Mn 22%"}, {"frequency_cm-1": 254, "symmetry": "B2 (∥ b)", "relative_intensity": 0, "raman_active": true, "kinetic_energy": "O 48%, Li 26%"}, {"frequency_cm-1": 261, "symmetry": "B2 (∥ b)", "relative_intensity": 2, "raman_active": true, "kinetic_energy": "O 76%"}, {"frequency_cm-1": 267, "symmetry": "B1 (∥ c)", "relative_intensity": 0, "raman_active": true, "kinetic_energy": "O 68%, Mn 19%"}, {"frequency_cm-1": 270, "symmetry": "B3 (∥ a)", "relative_intensity": 0, "raman_active": true, "kinetic_energy": "O 73%"}, {"frequency_cm-1": 271, "symmetry": "A", "relative_intensity": null, "raman_active": true, "kinetic_energy": "O 86%"}, {"frequency_cm-1": 278, "symmetry": "A", "relative_intensity": null, "raman_active": true, "kinetic_energy": "O 85%"}, {"frequency_cm-1": 282, "symmetry": "B2 (∥ b)", "relative_intensity": 3, "raman_active": true, "kinetic_energy": "O 77%"}, {"frequency_cm-1": 283, "symmetry": "B1 (∥ c)", "relative_intensity": 0, "raman_active": true, "kinetic_energy": "O 83%"}, {"frequency_cm-1": 287, "symmetry": "B3 (∥ a)", "relative_intensity": 4, "raman_active": true, "kinetic_energy": "O 68%, Mn 18%"}, {"frequency_cm-1": 290, "symmetry": "A", "relative_intensity": null, "raman_active": true, "kinetic_energy": "O 85%"}, {"frequency_cm-1": 290, "symmetry": "B1 (∥ c)", "relative_intensity": 0, "raman_active": true, "kinetic_energy": "O 87%"}, {"frequency_cm-1": 296, "symmetry": "B2 (∥ b)", "relative_intensity": 0, "raman_active": true, "kinetic_energy": "O 91%"}, {"frequency_cm-1": 299, "symmetry": "B3 (∥ a)", "relative_intensity": 0, "raman_active": true, "kinetic_energy": "O 85%"}, {"frequency_cm-1": 303, "symmetry": "B2 (∥ b)", "relative_intensity": 2, "raman_active": true, "kinetic_energy": "O 83%"}, {"frequency_cm-1": 306, "symmetry": "B3 (∥ a)", "relative_intensity": 0, "raman_active": true, "kinetic_energy": "O 91%"}, {"frequency_cm-1": 309, "symmetry": "A", "relative_intensity": null, "raman_active": true, "kinetic_energy": "O 86%"}, {"frequency_cm-1": 309, "symmetry": "B1 (∥ c)", "relative_intensity": 0, "raman_active": true, "kinetic_energy": "O 87%"}, {"frequency_cm-1": 318, "symmetry": "A", "relative_intensity": null, "raman_active": true, "kinetic_energy": "O 56%, Li 35%"}, {"frequency_cm-1": 328, "symmetry": "B2 (∥ b)", "relative_intensity": 4, "raman_active": true, "kinetic_energy": "O 60%, Li 32%"}, {"frequency_cm-1": 328, "symmetry": "B3 (∥ a)", "relative_intensity": 6, "raman_active": true, "kinetic_energy": "Li 53%, O 40%"}, {"frequency_cm-1": 332, "symmetry": "A", "relative_intensity": null, "raman_active": true, "kinetic_energy": "O 46%, Li 38%"}, {"frequency_cm-1": 333, "symmetry": "B1 (∥ c)", "relative_intensity": 0, "raman_active": true, "kinetic_energy": "O 49%, Li 44%"}, {"frequency_cm-1": 341, "symmetry": "B2 (∥ b)", "relative_intensity": 0, "raman_active": true, "kinetic_energy": "Li 48%, O 44%"}, {"frequency_cm-1": 342, "symmetry": "B3 (∥ a)", "relative_intensity": 17, "raman_active": true, "kinetic_energy": "O 55%, Li 35%"}, {"frequency_cm-1": 343, "symmetry": "B1 (∥ c)", "relative_intensity": 11, "raman_active": true, "kinetic_energy": "Li 55%, O 40%"}, {"frequency_cm-1": 347, "symmetry": "A", "relative_intensity": null, "raman_active": true, "kinetic_energy": "O 64%, Li 26%"}, {"frequency_cm-1": 350, "symmetry": "B3 (∥ a)", "relative_intensity": 2, "raman_active": true, "kinetic_energy": "Li 63%, O 25%"}, {"frequency_cm-1": 357, "symmetry": "B2 (∥ b)", "relative_intensity": 0, "raman_active": true, "kinetic_energy": "O 64%, Li 24%"}, {"frequency_cm-1": 362, "symmetry": "B1 (∥ c)", "relative_intensity": 5, "raman_active": true, "kinetic_energy": "Li 50%, O 40%"}, {"frequency_cm-1": 366, "symmetry": "B3 (∥ a)", "relative_intensity": 10, "raman_active": true, "kinetic_energy": "O 69%, Li 19%"}, {"frequency_cm-1": 368, "symmetry": "A", "relative_intensity": null, "raman_active": true, "kinetic_energy": "Li 56%, O 38%"}, {"frequency_cm-1": 370, "symmetry": "B1 (∥ c)", "relative_intensity": 0, "raman_active": true, "kinetic_energy": "O 63%, Li 21%"}, {"frequency_cm-1": 370, "symmetry": "B2 (∥ b)", "relative_intensity": 0, "raman_active": true, "kinetic_energy": "O 46%, Li 45%"}, {"frequency_cm-1": 382, "symmetry": "B2 (∥ b)", "relative_intensity": 0, "raman_active": true, "kinetic_energy": "O 63%, Li 21%"}, {"frequency_cm-1": 386, "symmetry": "A", "relative_intensity": null, "raman_active": true, "kinetic_energy": "O 69%, P 15%"}, {"frequency_cm-1": 394, "symmetry": "B1 (∥ c)", "relative_intensity": 0, "raman_active": true, "kinetic_energy": "O 75%, P 15%"}, {"frequency_cm-1": 394, "symmetry": "B3 (∥ a)", "relative_intensity": 0, "raman_active": true, "kinetic_energy": "O 78%, P 18%"}, {"frequency_cm-1": 398, "symmetry": "A", "relative_intensity": null, "raman_active": true, "kinetic_energy": "O 78%, P 17%"}, {"frequency_cm-1": 400, "symmetry": "B3 (∥ a)", "relative_intensity": 0, "raman_active": true, "kinetic_energy": "O 79%"}, {"frequency_cm-1": 400, "symmetry": "B2 (∥ b)", "relative_intensity": 2, "raman_active": true, "kinetic_energy": "O 79%, P 19%"}, {"frequency_cm-1": 407, "symmetry": "B1 (∥ c)", "relative_intensity": 2, "raman_active": true, "kinetic_energy": "O 79%, P 20%"}, {"frequency_cm-1": 428, "symmetry": "A", "relative_intensity": null, "raman_active": true, "kinetic_energy": "O 74%, P 22%"}, {"frequency_cm-1": 431, "symmetry": "B1 (∥ c)", "relative_intensity": 2, "raman_active": true, "kinetic_energy": "O 77%, P 21%"}, {"frequency_cm-1": 433, "symmetry": "B2 (∥ b)", "relative_intensity": 0, "raman_active": true, "kinetic_energy": "O 78%, P 16%"}, {"frequency_cm-1": 441, "symmetry": "B3 (∥ a)", "relative_intensity": 6, "raman_active": true, "kinetic_energy": "O 78%, P 21%"}, {"frequency_cm-1": 452, "symmetry": "B2 (∥ b)", "relative_intensity": 4, "raman_active": true, "kinetic_energy": "O 75%, P 22%"}, {"frequency_cm-1": 453, "symmetry": "A", "relative_intensity": null, "raman_active": true, "kinetic_energy": "O 84%"}, {"frequency_cm-1": 455, "symmetry": "B1 (∥ c)", "relative_intensity": 0, "raman_active": true, "kinetic_energy": "O 89%"}, {"frequency_cm-1": 457, "symmetry": "B3 (∥ a)", "relative_intensity": 1, "raman_active": true, "kinetic_energy": "O 83%"}, {"frequency_cm-1": 474, "symmetry": "A", "relative_intensity": null, "raman_active": true, "kinetic_energy": "O 63%, P 36%"}, {"frequency_cm-1": 475, "symmetry": "B2 (∥ b)", "relative_intensity": 42, "raman_active": true, "kinetic_energy": "O 67%, P 32%"}, {"frequency_cm-1": 485, "symmetry": "B3 (∥ a)", "relative_intensity": 9, "raman_active": true, "kinetic_energy": "O 62%, P 37%"}, {"frequency_cm-1": 494, "symmetry": "B1 (∥ c)", "relative_intensity": 0, "raman_active": true, "kinetic_energy": "O 56%, P 40%"}, {"frequency_cm-1": 498, "symmetry": "A", "relative_intensity": null, "raman_active": true, "kinetic_energy": "O 66%, P 31%"}, {"frequency_cm-1": 501, "symmetry": "B2 (∥ b)", "relative_intensity": 4, "raman_active": true, "kinetic_energy": "O 65%, P 31%"}, {"frequency_cm-1": 504, "symmetry": "B1 (∥ c)", "relative_intensity": 19, "raman_active": true, "kinetic_energy": "O 59%, P 39%"}, {"frequency_cm-1": 511, "symmetry": "B3 (∥ a)", "relative_intensity": 21, "raman_active": true, "kinetic_energy": "O 75%, P 23%"}, {"frequency_cm-1": 519, "symmetry": "B3 (∥ a)", "relative_intensity": 14, "raman_active": true, "kinetic_energy": "O 73%, P 25%"}, {"frequency_cm-1": 520, "symmetry": "B1 (∥ c)", "relative_intensity": 0, "raman_active": true, "kinetic_energy": "O 87%"}, {"frequency_cm-1": 535, "symmetry": "A", "relative_intensity": null, "raman_active": true, "kinetic_energy": "O 84%, P 15%"}, {"frequency_cm-1": 539, "symmetry": "B1 (∥ c)", "relative_intensity": 6, "raman_active": true, "kinetic_energy": "O 72%, P 23%"}, {"frequency_cm-1": 541, "symmetry": "A", "relative_intensity": null, "raman_active": true, "kinetic_energy": "O 73%, P 25%"}, {"frequency_cm-1": 542, "symmetry": "B3 (∥ a)", "relative_intensity": 0, "raman_active": true, "kinetic_energy": "O 69%, P 24%"}, {"frequency_cm-1": 544, "symmetry": "B2 (∥ b)", "relative_intensity": 0, "raman_active": true, "kinetic_energy": "O 86%"}, {"frequency_cm-1": 552, "symmetry": "B2 (∥ b)", "relative_intensity": 0, "raman_active": true, "kinetic_energy": "O 75%, P 23%"}, {"frequency_cm-1": 572, "symmetry": "B2 (∥ b)", "relative_intensity": 5, "raman_active": true, "kinetic_energy": "O 72%, P 25%"}, {"frequency_cm-1": 572, "symmetry": "A", "relative_intensity": null, "raman_active": true, "kinetic_energy": "O 74%, P 24%"}, {"frequency_cm-1": 596, "symmetry": "B3 (∥ a)", "relative_intensity": 0, "raman_active": true, "kinetic_energy": "O 77%, P 21%"}, {"frequency_cm-1": 597, "symmetry": "B1 (∥ c)", "relative_intensity": 2, "raman_active": true, "kinetic_energy": "O 77%, P 22%"}, {"frequency_cm-1": 602, "symmetry": "B3 (∥ a)", "relative_intensity": 0, "raman_active": true, "kinetic_energy": "O 72%, P 27%"}, {"frequency_cm-1": 604, "symmetry": "B1 (∥ c)", "relative_intensity": 0, "raman_active": true, "kinetic_energy": "O 72%, P 27%"}, {"frequency_cm-1": 618, "symmetry": "A", "relative_intensity": null, "raman_active": true, "kinetic_energy": "O 72%, P 26%"}, {"frequency_cm-1": 622, "symmetry": "B2 (∥ b)", "relative_intensity": 0, "raman_active": true, "kinetic_energy": "O 74%, P 24%"}, {"frequency_cm-1": 690, "symmetry": "B2 (∥ b)", "relative_intensity": 0, "raman_active": true, "kinetic_energy": "O 63%, P 37%"}, {"frequency_cm-1": 694, "symmetry": "A", "relative_intensity": null, "raman_active": true, "kinetic_energy": "O 66%, P 34%"}, {"frequency_cm-1": 698, "symmetry": "B3 (∥ a)", "relative_intensity": 4, "raman_active": true, "kinetic_energy": "O 56%, P 43%"}, {"frequency_cm-1": 707, "symmetry": "B1 (∥ c)", "relative_intensity": 9, "raman_active": true, "kinetic_energy": "O 59%, P 40%"}, {"frequency_cm-1": 720, "symmetry": "B1 (∥ c)", "relative_intensity": 3, "raman_active": true, "kinetic_energy": "O 61%, P 39%"}, {"frequency_cm-1": 722, "symmetry": "B3 (∥ a)", "relative_intensity": 0, "raman_active": true, "kinetic_energy": "O 60%, P 40%"}, {"frequency_cm-1": 726, "symmetry": "A", "relative_intensity": null, "raman_active": true, "kinetic_energy": "P 65%, O 35%"}, {"frequency_cm-1": 731, "symmetry": "B2 (∥ b)", "relative_intensity": 2, "raman_active": true, "kinetic_energy": "P 64%, O 36%"}, {"frequency_cm-1": 760, "symmetry": "A", "relative_intensity": null, "raman_active": true, "kinetic_energy": "P 51%, O 49%", "motion": "stretches P–O"}, {"frequency_cm-1": 802, "symmetry": "B2 (∥ b)", "relative_intensity": 0, "raman_active": true, "kinetic_energy": "O 50%, P 50%", "motion": "stretches P–O"}, {"frequency_cm-1": 803, "symmetry": "B1 (∥ c)", "relative_intensity": 9, "raman_active": true, "kinetic_energy": "P 69%, O 31%", "motion": "stretches P–O"}, {"frequency_cm-1": 806, "symmetry": "B3 (∥ a)", "relative_intensity": 9, "raman_active": true, "kinetic_energy": "P 65%, O 35%", "motion": "stretches P–O"}, {"frequency_cm-1": 869, "symmetry": "A", "relative_intensity": null, "raman_active": true, "kinetic_energy": "O 86%", "motion": "stretches P–O"}, {"frequency_cm-1": 869, "symmetry": "B2 (∥ b)", "relative_intensity": 69, "raman_active": true, "kinetic_energy": "O 86%", "motion": "stretches P–O"}, {"frequency_cm-1": 930, "symmetry": "B3 (∥ a)", "relative_intensity": 12, "raman_active": true, "kinetic_energy": "O 81%, P 19%", "motion": "stretches P–O"}, {"frequency_cm-1": 932, "symmetry": "B1 (∥ c)", "relative_intensity": 0, "raman_active": true, "kinetic_energy": "O 81%, P 18%", "motion": "stretches P–O"}, {"frequency_cm-1": 960, "symmetry": "B3 (∥ a)", "relative_intensity": 100, "raman_active": true, "kinetic_energy": "O 80%, P 20%", "motion": "stretches P–O"}, {"frequency_cm-1": 961, "symmetry": "B1 (∥ c)", "relative_intensity": 21, "raman_active": true, "kinetic_energy": "O 80%, P 20%", "motion": "stretches P–O"}, {"frequency_cm-1": 1003, "symmetry": "A", "relative_intensity": null, "raman_active": true, "kinetic_energy": "O 80%, P 20%", "motion": "stretches P–O"}, {"frequency_cm-1": 1009, "symmetry": "B2 (∥ b)", "relative_intensity": 11, "raman_active": true, "kinetic_energy": "O 81%, P 19%", "motion": "stretches P–O"}, {"frequency_cm-1": 1048, "symmetry": "A", "relative_intensity": null, "raman_active": true, "kinetic_energy": "O 79%, P 20%", "motion": "stretches P–O"}, {"frequency_cm-1": 1048, "symmetry": "B3 (∥ a)", "relative_intensity": 0, "raman_active": true, "kinetic_energy": "O 98%", "motion": "stretches P–O"}, {"frequency_cm-1": 1049, "symmetry": "B1 (∥ c)", "relative_intensity": 3, "raman_active": true, "kinetic_energy": "O 98%", "motion": "stretches P–O"}, {"frequency_cm-1": 1056, "symmetry": "B2 (∥ b)", "relative_intensity": 25, "raman_active": true, "kinetic_energy": "O 80%, P 20%", "motion": "stretches P–O"}, {"frequency_cm-1": 1074, "symmetry": "B1 (∥ c)", "relative_intensity": 69, "raman_active": true, "kinetic_energy": "O 68%, P 31%", "motion": "stretches P–O"}, {"frequency_cm-1": 1077, "symmetry": "A", "relative_intensity": null, "raman_active": true, "kinetic_energy": "O 80%, P 20%", "motion": "stretches P–O"}, {"frequency_cm-1": 1081, "symmetry": "B3 (∥ a)", "relative_intensity": 5, "raman_active": true, "kinetic_energy": "O 69%, P 31%", "motion": "stretches P–O"}, {"frequency_cm-1": 1088, "symmetry": "B2 (∥ b)", "relative_intensity": 7, "raman_active": true, "kinetic_energy": "O 75%, P 25%", "motion": "stretches P–O"}, {"frequency_cm-1": 1090, "symmetry": "A", "relative_intensity": null, "raman_active": true, "kinetic_energy": "O 82%, P 18%", "motion": "stretches P–O"}, {"frequency_cm-1": 1094, "symmetry": "B2 (∥ b)", "relative_intensity": 10, "raman_active": true, "kinetic_energy": "O 81%, P 19%", "motion": "stretches P–O"}, {"frequency_cm-1": 1126, "symmetry": "B3 (∥ a)", "relative_intensity": 6, "raman_active": true, "kinetic_energy": "O 72%, P 28%", "motion": "stretches P–O"}, {"frequency_cm-1": 1129, "symmetry": "B1 (∥ c)", "relative_intensity": 4, "raman_active": true, "kinetic_energy": "O 72%, P 28%", "motion": "stretches P–O"}, {"frequency_cm-1": 1141, "symmetry": "B1 (∥ c)", "relative_intensity": 0, "raman_active": true, "kinetic_energy": "O 72%, P 28%", "motion": "stretches P–O"}, {"frequency_cm-1": 1145, "symmetry": "B3 (∥ a)", "relative_intensity": 2, "raman_active": true, "kinetic_energy": "O 71%, P 29%", "motion": "stretches P–O"}, {"frequency_cm-1": 1156, "symmetry": "B2 (∥ b)", "relative_intensity": 6, "raman_active": true, "kinetic_energy": "O 68%, P 32%", "motion": "stretches P–O"}, {"frequency_cm-1": 1173, "symmetry": "A", "relative_intensity": null, "raman_active": true, "kinetic_energy": "O 67%, P 33%", "motion": "stretches P–O"}, {"frequency_cm-1": 1210, "symmetry": "A", "relative_intensity": null, "raman_active": true, "kinetic_energy": "O 56%, P 44%", "motion": "stretches P–O"}, {"frequency_cm-1": 1216, "symmetry": "A", "relative_intensity": null, "raman_active": true, "kinetic_energy": "O 55%, P 45%", "motion": "stretches P–O"}, {"frequency_cm-1": 1218, "symmetry": "B2 (∥ b)", "relative_intensity": 25, "raman_active": true, "kinetic_energy": "O 54%, P 46%", "motion": "stretches P–O"}, {"frequency_cm-1": 1219, "symmetry": "B3 (∥ a)", "relative_intensity": 32, "raman_active": true, "kinetic_energy": "O 55%, P 45%", "motion": "stretches P–O"}, {"frequency_cm-1": 1225, "symmetry": "B1 (∥ c)", "relative_intensity": 2, "raman_active": true, "kinetic_energy": "O 56%, P 44%", "motion": "stretches P–O"}, {"frequency_cm-1": 1241, "symmetry": "A", "relative_intensity": null, "raman_active": true, "kinetic_energy": "O 54%, P 46%", "motion": "stretches P–O"}, {"frequency_cm-1": 1245, "symmetry": "B2 (∥ b)", "relative_intensity": 32, "raman_active": true, "kinetic_energy": "O 55%, P 45%", "motion": "stretches P–O"}, {"frequency_cm-1": 1252, "symmetry": "B1 (∥ c)", "relative_intensity": 67, "raman_active": true, "kinetic_energy": "O 54%, P 46%", "motion": "stretches P–O"}, {"frequency_cm-1": 1259, "symmetry": "B3 (∥ a)", "relative_intensity": 6, "raman_active": true, "kinetic_energy": "O 54%, P 46%", "motion": "stretches P–O"}, {"frequency_cm-1": 1269, "symmetry": "B3 (∥ a)", "relative_intensity": 19, "raman_active": true, "kinetic_energy": "O 56%, P 44%", "motion": "stretches P–O"}, {"frequency_cm-1": 1272, "symmetry": "B1 (∥ c)", "relative_intensity": 0, "raman_active": true, "kinetic_energy": "O 55%, P 45%", "motion": "stretches P–O"}, {"frequency_cm-1": 1289, "symmetry": "B2 (∥ b)", "relative_intensity": 0, "raman_active": true, "kinetic_energy": "O 56%, P 44%", "motion": "stretches P–O"}]}, "structure": {"cell": {"a": 8.455, "b": 8.672, "c": 8.765}, "sites": [["Li", "4a", 0.1527, 0.1359, 0.3847], ["Mn", "4a", 0.1275, 0.8565, 0.1626], ["P", "4a", 0.0274, 0.3224, 0.6815], ["P", "4a", 0.1906, 0.4767, 0.1889], ["P", "4a", 0.1996, 0.8073, 0.5632], ["O", "4a", 0.0392, 0.773, 0.6557], ["O", "4a", 0.091, 0.6073, 0.1342], ["O", "4a", 0.105, 0.8775, 0.9166], ["O", "4a", 0.1284, 0.3812, 0.3179], ["O", "4a", 0.1284, 0.1958, 0.6193], ["O", "4a", 0.1374, 0.4633, 0.734], ["O", "4a", 0.1571, 0.8624, 0.4082], ["O", "4a", 0.1919, 0.0968, 0.1585], ["O", "4a", 0.2306, 0.3641, 0.0483]], "relaxed_in": "r²SCAN+U (U = 1.7 eV on Mn)", "starting_structure": "a calculated one from the Materials Project"}, "ground_state": {"method": "r²SCAN+U", "program": "dft", "energy_above_hull_meV_per_atom": 0, "magnetic_order": "antiferromagnetic", "kind_of_order_is_decided_in_this_method": false}, "notes_on_the_results": {"notes": ["The Born charges, as means over directions and each element's atoms, are 1.19 for Li, 2.52 for Mn, 3.58 for P and −1.61 for O. A line's dipole needn't follow from the mean Born charges, since their principal values run from 2.77 to 4.16 for P and from −3.33 to −0.84 for O.", "The remaining notes are on the crystal's structure and ground state.", "Learned potentials relaxed some other structures of this formula and put them higher, and DFT didn't calculate them, so one may still be lower.", "The magnetic order is undecided, since the lowest states are too close to rank with confidence.", "The gap depends on the order: in r²SCAN+U and on the same k-points, another state, with a net moment of 5.0 μB per formula unit, has a gap that is 0.17 eV narrower."]}, "run_times": {"this_property": ["r²SCAN+U finite-difference Γ-point phonons with their ground state (56 atoms, 3×3×3 k-mesh, spin-polarised): 1.8 h on 16 vCPUs (Intel Xeon).", "r²SCAN+U single point with Berry-phase polarisation, 85 runs (56 atoms, 3×3×3 k-mesh, spin-polarised): 27 s to 3.4 min each on 16 vCPUs, summing to 82 min.", "HSE06 single point (56 atoms, 4 k-points, spin-polarised): 64 s on 16 vCPUs (Intel Xeon).", "HSE06 DFPT permittivity and Born charges with their ground state (56 atoms, 4 k-points, further k-points of its own for the field's response, spin-polarised): 6.6 min on 32 vCPUs (AMD EPYC).", "Together these used 55 vCPU-hours."]}}